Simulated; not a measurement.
{"formula": "BeS", "space_group": "F-43m", "property": "piezoelectric response", "method": {"name": "r²SCAN, from the Berry phases and stresses of strained cells, the Born charges and the vibrations at Γ, at 0 K", "program": "dft", "known_error": "In our tests of r²SCAN on three crystals like wurtzite, d₃₃ was 2 to 20% from the measured one, and a soft crystal's coefficients, or those whose electrons' and atoms' parts largely cancel, can be much further off."}, "notes": ["The coefficients are the independent ones of one domain, in Voigt's notation, with x along a and y in the plane of a and b. e is for a held strain, and d for a free crystal.", "The remaining notes are on the crystal's structure and ground state.", "The gap in r²SCAN is typically 20 to 30% too narrow, by our tests."], "caution": "Some of these results are doubtful; see the notes after them.", "structure": {"cell": {"a": 4.869}, "sites": [["Be", "4a", 0, 0, 0], ["S", "4c", 0.25, 0.25, 0.25]], "relaxed_in": "r²SCAN", "starting_structure": "a measured one from the Crystallography Open Database"}, "values": {"largest_longitudinal_e_C_per_m2": 0.28, "largest_longitudinal_d_pC_per_N": 1.6, "largest_shear_d_pC_per_N": 2.7, "size_of_hydrostatic_d_pC_per_N": 0.0, "largest_longitudinal_g_mV_m_per_N": 25.0, "largest_thickness_coupling_k2_percent": 0.6, "largest_shear_thickness_coupling_k2_percent": 1.0, "largest_clamped_film_e31f_C_per_m2": 0.24, "largest_harvesting_figure_GPa": 0.9, "e_C_per_m2": {"e14": -0.24}, "d_pC_per_N": {"d14": -2.7}, "elastic_constants_GPa": {"C11": 165, "C12": 64.1, "C44": 87.3}}, "ground_state": {"method": "r²SCAN", "program": "dft", "energy_above_hull_meV_per_atom": 0, "magnetic_order": "none"}, "notes_on_the_results": {"notes": ["The longitudinal e is largest in size along [111], at −0.28 C/m². Of that, −0.79 comes from the electrons with the atoms held, and +0.51 from the atoms' shifts, which follow the vibration at 564 cm⁻¹ (78% Be and 22% S, by kinetic energy).", "A plate's most nearly longitudinal thickness vibration has a coupling k² of up to 0.6%, with the plate's normal along [111]. Along it, the static permittivity with the cell held is 7.1, and the stiffness against stretching is 214 GPa. A shear thickness vibration's k² is up to 1.0%, with the normal along [110].", "In a film that its substrate holds in the plane, the transverse coefficient e₃₁,f, which is the charge on its faces for a stretch in the plane, is up to 0.24 C/m² in size, with the film's normal along [001]. The harvesting figure e₃₁,f²/ε is up to 0.9 GPa, with the normal along [001], where the film's relative permittivity is 7.1.", "In size, the largest longitudinal d is 1.6 pC/N, along [111]. The largest voltage coefficient g of a plate with electrodes on its faces, which is d over the free crystal's permittivity, both along its normal, is 25.0 mV m/N, along [111]. The largest shear coefficient of any cut is 2.7 pC/N in size, with the field along [001], and the shear in the plane normal to the field. The crystal isn't polar, so an equal pressure on all sides gives no polarisation.", "The electrons' and the atoms' parts largely cancel, so e and the figures that follow from it are rough."]}, "run_times": {"this_property": ["r²SCAN DFPT Γ-point phonons, permittivity and Born charges with their ground state (2 atoms, 7×7×7 k-mesh, 8×8×8 k-mesh for the field's response in a reduced basis): 19 s on 4 vCPUs (AMD EPYC).", "r²SCAN single point with Berry-phase polarisation, 3 runs (2 atoms, 7×7×7 k-mesh): 1 s each on 4 vCPUs (AMD EPYC), summing to 3 s.", "Together these used 88 vCPU-seconds."]}}